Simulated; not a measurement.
{"formula": "RbBeAs", "space_group": "C2/m", "property": "refractive index and optical absorption", "method": {"name": "r²SCAN+rVV10 by independent particles, moved to HSE06's gap, without excitons, local fields, phonons or spin–orbit coupling", "program": "dft", "known_error": "In our tests on 54 crystals with direct gaps over 1.2 eV, it missed the refractive index measured below the gap by 3% on average, while Abbe numbers were about a quarter too high, and absorption near the edge was often only half the measured."}, "notes": ["The onsets share the error of HSE06's gap. In our tests on 150 semiconductors to which it gave 1 to 4 eV, HSE06 missed the measured gap by 0.3 eV on average, and was up to about 1 eV too narrow in ionic ones.", "The remaining notes are on the crystal's structure and ground state.", "The gap in r²SCAN+rVV10 is typically 20 to 30% too narrow, by our tests."], "values": {"refractive_index_at_long_wavelengths": 2.4, "electronic_permittivity": 5.74, "refractive_index_at_589_nm": 2.66, "refractive_index_at_589_nm_by_polarisation": {"at 31° from c": 2.22, "at 46° from a": 2.74, "along b": 2.96}, "birefringence_at_long_wavelengths": 0.484, "birefringence_at_589_nm": 0.74, "abbe_number": null, "onset_of_direct_absorption_at_1_per_μm_eV": 2.72, "onset_above_band_gap_eV": 0.46, "onset_of_direct_absorption_at_10_per_μm_eV": 2.93, "direct_absorption_at_589_nm_per_μm": 0, "efficiency_of_an_ideal_solar_cell_0.5_μm_thick_by_direct_absorption_percent": 11.0}, "structure": {"cell": {"a": 13.429, "b": 3.836, "c": 6.282, "beta": 105.46}, "sites": [["Rb", "4i", 0.0902, 0, 0.3089], ["Be", "4i", 0.2163, 0, 0.9182], ["As", "4i", 0.3603, 0, 0.1987]], "relaxed_in": "r²SCAN+rVV10", "starting_structure": "a calculated one from the Open Quantum Materials Database"}, "ground_state": {"method": "r²SCAN+rVV10", "program": "dft", "energy_above_hull_meV_per_atom": 0, "magnetic_order": "none"}, "notes_on_the_results": {"notes": ["Every transition is moved up by 0.31 eV, which makes the least direct gap 2.27 eV, as in HSE06. That is also its band gap, to within 0.02 eV.", "The transition across r²SCAN+rVV10's least direct gap, at Γ, is weak: its Kane energy 2|p|²/m is 0.60 eV, as a mean over polarisations. The first transition at that point whose mean Kane energy is 1 eV or more lies 0.46 eV higher.", "Direct absorption that is under 1 per μm, but can still matter in a thick piece, begins at the least direct gap of 2.27 eV.", "Some polarisation reaches 1 per μm at 2.32 eV, and at 2.93 eV all of them do, a spread of 0.61 eV. The first polarisation lies along b and the last at 27° from c, 90° apart.", "Up to 9 eV, the mean ε₂, smoothed by 0.1 eV, has a peak of 8.1 at 5.6 eV.", "The mean index rises by 0.2940 from 656 to 486 nm, for an Abbe number of 5.7, which doesn't count, since the crystal absorbs at or near those wavelengths.", "Sunlight (AM1.5G) offers 9.7 mA/cm² above the band gap of 2.25 eV, of which a film 500 nm thick on a mirror, with no reflection at its front, absorbs 6.1. With only the radiative loss of a perfect absorber with that gap, a film's efficiency would be 11.0%."]}, "run_times": {"this_property": ["HSE06 single point with band energies (6 atoms, 72 k-points, bands at 6 k-points): 8 s on 16 vCPUs (AMD EPYC).", "r²SCAN+rVV10 single point with independent-particle optics (6 atoms, 135 k-points, 55 bands, k·p interpolation between the k-points): 26 s on 4 vCPUs (AMD EPYC).", "r²SCAN+rVV10 single point with independent-particle optics (6 atoms, 135 k-points, 1 k-point for the optics, 12 empty bands): 13 s on 4 vCPUs (AMD EPYC).", "Together these used 4.7 vCPU-minutes."]}}